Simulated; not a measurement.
{"formula": "Sr2MgP2", "space_group": "Ibam", "property": "effective masses", "method": {"name": "r²SCAN+rVV10 without spin–orbit coupling or phonons, as the bare bands' conductivity masses, averaged over each edge's carriers at 300 K", "program": "The DFT code and BoltzTraP2 26.3.1", "known_error": "In our tests against HSE06 with spin–orbit coupling, r²SCAN's mean masses were 8% off for the electrons of 12 semiconductors and 13% off for the holes of nine, which were mostly too light."}, "notes": ["A carrier's mass is the harmonic mean over directions.", "The distance to the next band is the least at one k-point, among the states within 0.1 eV of the edge.", "Coordinates of k are in the reciprocal axes of the conventional cell.", "The remaining notes are on the crystal's structure and ground state.", "The gap in r²SCAN+rVV10 is typically 20 to 30% too narrow, by our tests."], "values": {"electron_mass_mₑ": 0.43, "electron_masses_by_direction_mₑ": {"along c": 0.28, "along b": 0.44, "along a": 0.91}, "electron_density_of_states_mass_mₑ": 0.47, "effective_density_of_conduction_states_at_300_K_per_cm3": 8.1e+18, "conduction_bottom_at": "zone-boundary point k = (0, 1, 0)", "distance_to_the_next_conduction_band_eV": 0.06, "hole_mass_mₑ": 0.58, "hole_masses_by_direction_mₑ": {"along c": 0.39, "along b": 0.44, "along a": 3.3}, "hole_density_of_states_mass_mₑ": 0.75, "effective_density_of_valence_states_at_300_K_per_cm3": 1.6e+19, "valence_top_at": "zone-boundary point k = (0, 1, 0)", "distance_to_the_next_valence_band_eV": 0.21}, "structure": {"cell": {"a": 6.847, "b": 12.325, "c": 6.242}, "sites": [["Sr", "8j", 0.1688, 0.3562, 0], ["Mg", "4a", 0, 0, 0.25], ["P", "8j", 0.2223, 0.1111, 0]], "relaxed_in": "r²SCAN+rVV10", "starting_structure": "a calculated one from the Alexandria database"}, "ground_state": {"method": "r²SCAN+rVV10", "program": "dft", "energy_above_hull_meV_per_atom": 25, "magnetic_order": "none"}, "notes_on_the_results": {"notes": ["The remaining notes are on the crystal's structure and ground state.", "The crystal lies 25 meV per atom above another structure of this formula, one from OQMD in space group Cmc2_1."]}, "run_times": {"this_property": ["r²SCAN+rVV10 single point with band energies (10 atoms, 32 k-points, bands at 48 k-points): 12 s on 4 vCPUs (AMD EPYC).", "r²SCAN+rVV10 single point with band energies, 5 runs (10 atoms, 32 k-points): from 7 s (bands at 155 k-points) to 13 s (bands at 255 k-points) on 16 vCPUs (AMD EPYC), summing to 53 s.", "BoltzTraP2, band interpolation and Boltzmann transport (10 atoms, 5 bands, 626 irreducible k-points): 33 s on 4 vCPUs (AMD EPYC).", "Together these used 17 vCPU-minutes."]}}